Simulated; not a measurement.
{"formula": "Sc6IrAg5", "space_group": "Immm", "property": "electric field gradients and quadrupole couplings", "method": {"name": "r²SCAN", "program": "dft", "known_error": "These runs use's own PAW data, which differ from the ground state's."}, "notes": ["The gradients are for atoms at rest. Vzz is the tensor's principal value of largest size. A coupling is the size of eQVzz/h, for the isotope's tabulated quadrupole moment Q (Stone, IAEA, INDC(NDS)-0833, 2021). A site's number counts its element's sites in the structure's order.", "Spin–orbit coupling is left out, which can move the gradients at and beside Ir. In our tests it moved some heavy elements' by next to nothing, and Bi's in Bi₂Se₃ by over half."], "caution": "Some of these results are doubtful; see the notes after them.", "values": {"sites": {"Sc1": {"Vzz_1e21_V_per_m2": -1.66, "asymmetry": 0.8, "isotope": "45Sc", "quadrupole_coupling_size_MHz": 8.82, "highest_NQR_line_MHz": 1.76}, "Sc2": {"Vzz_1e21_V_per_m2": -1.68, "asymmetry": 0.07, "isotope": "45Sc", "quadrupole_coupling_size_MHz": 8.95, "highest_NQR_line_MHz": 1.92}, "Ir": {"Vzz_1e21_V_per_m2": -6.12, "asymmetry": 0.21, "Vzz_axis": "along a", "isotope": "191Ir", "quadrupole_coupling_size_MHz": 121, "highest_NQR_line_MHz": 60.8}, "Ag1": {"Vzz_1e21_V_per_m2": 1.61, "asymmetry": 0.27}, "Ag2": {"Vzz_1e21_V_per_m2": -0.95, "asymmetry": 0.99}, "Ag3": {"Vzz_1e21_V_per_m2": 0.82, "asymmetry": 0.41}}}, "structure": {"cell": {"a": 4.771, "b": 6.783, "c": 14.32}, "sites": [["Sc", "4g", 0, 0.2328, 0], ["Sc", "8l", 0, 0.2597, 0.3415], ["Ir", "2b", 0, 0.5, 0.5], ["Ag", "2c", 0.5, 0.5, 0], ["Ag", "4i", 0, 0, 0.1767], ["Ag", "4j", 0.5, 0, 0.334]], "relaxed_in": "r²SCAN", "starting_structure": "a guess, made by putting other elements into another crystal's structure, and relaxing or resizing it with learned potentials"}, "ground_state": {"method": "r²SCAN", "program": "dft", "energy_above_hull_meV_per_atom": 6, "magnetic_order": "none"}, "notes_on_the_results": {"notes": ["At Ir, a coarser mesh of k-points changes the gradient by 6%.", "By Löwdin's projections in the DFT code, Ir's d orbitals hold 8.16 electrons, and dxy + dx²−y² − (dxz + dyz)/2 − dz² is −0.01, with z along the axis of Vzz. These counts move charge from anions to cations, so they compare only between sites with like neighbours, and to about 0.03 electron. A positive imbalance makes Vzz more positive, but uneven p orbitals, which aren't counted, often outweigh it.", "The gradient at Ir is less sure than the known error says.", "At Sc1, Sc2, Ag1, Ag2 and Ag3, a coarser mesh of k-points may change the gradient by up to a quarter, or by 0.04 × 10²¹ V/m² where it is small.", "Where the asymmetry is near 1, Vzz's sign and axis say little."]}, "run_times": {"this_property": ["r²SCAN single point with electric field gradients (12 atoms, 960 k-points): 2.3 min on 4 vCPUs (Intel Xeon).", "r²SCAN single point with electric field gradients on a coarser k-mesh as a check (12 atoms, 432 k-points): 36 s on 4 vCPUs (Intel Xeon).", "r²SCAN single point (12 atoms, 432 k-points): 11 s on 16 vCPUs (AMD EPYC).", "Together these used 15 vCPU-minutes."]}}